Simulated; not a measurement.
{"series": "Crystals of M(iPr-amd)(C5Me5)(NtBu) (iPr-amd is CC(C)N=C(C)[N-]C(C)C; C5Me5 is Cc1c(C)c(C)[c-](C)c1C; NtBu is CC(C)(C)[N-2])", "what_changes": "the metal M, or the crystal's form", "about": "These values are gathered from the members' own records, and the series may have further members that aren't given here. A pair of members is compared in the methods that have both. The methods disagree on it if two put it in opposite orders, each by more than any stated margin, and it's otherwise too close to tell if one is within that margin. Signs are counted likewise. A percentage is null where the mean size is within the margin. Agreement between methods doesn't show that they're right.", "quantities": [{"quantity": "the static energy of sublimation, in kJ/mol", "methods_and_checks": ["Plane-wave PAW DFT in VASP 6.6.1, at 520 eV, without spin–orbit coupling. rev-vdW-DF2 relaxed the crystal, with its cell and in its starting symmetry unless a mode at Γ proved clearly unstable, and the free molecule. r²SCAN-D4, r²SCAN+rVV10 and, in all but the dearest crystals, PBE0-D4 are single points on those structures. The compound is taken to stay this crystal and to evaporate whole: melting, other crystal forms, the loss of a ligand and decomposition weren't calculated, so a value doesn't show that it can be sublimed. In a check against measurements, rev-vdW-DF2 met our marks for enthalpies and temperatures, but missed our mark for changes between like compounds. They're mostly halides, carbonyls, cyclopentadienyls and β-diketonates, with no amide or alkoxide. Some vibrations, single points and gases' shapes were redone after its first scores. On 69 measured crystals the enthalpy's mean error was 13% in rev-vdW-DF2, 13% in r²SCAN-D4, 19% in r²SCAN+rVV10 and 11% in PBE0-D4, with biases of +8%, +3%, +17% and +3%. Part of that is the measurements', as two of one compound differ by 13% on average, in the 39 that have several. In rev-vdW-DF2 the change between 92 like pairs was off by 14 kJ/mol (81% of its mean size), with the right sign in 40 of the 53 changes of 10 kJ/mol or more. On 29, the kelvins at which a measured pressure is reached were off by 8%, 12%, 8% and 12%, in that order of methods, and the pressures by a mean 1.0, 1.6, 1.0 and 1.7 powers of ten. For the 16 metal-organics, hypothetical packings included, log10 of the calculated pressure over the measured one averaged +1.2, +1.9, +0.1 and +2.4, and 9 M(acac)3's entropies of sublimation were 12 to 20% too high, which r²SCAN+rVV10's high enthalpies offset. Hypothetical packings were off by 24% in 25 enthalpies and 15% in 6 temperatures, in rev-vdW-DF2. The worst temperature, ZrBr4's, was off by -44%."], "members": [{"member": "Mo(iPr-amd)(C5Me5)(NtBu) in P2_12_12_1, COD 4083752", "rev-vdW-DF2": 132.4, "r²SCAN-D4": 113.9, "r²SCAN+rVV10": 135.0, "PBE0-D4": 106.4}, {"member": "Ta(iPr-amd)(C5Me5)(NtBu) in P2_12_12_1, COD 4067950", "rev-vdW-DF2": 132.8, "r²SCAN-D4": 112.5, "r²SCAN+rVV10": 135.1, "PBE0-D4": 105.7}, {"member": "W(iPr-amd)(C5Me5)(NtBu) in Pnma, COD 4083753", "rev-vdW-DF2": 132.6, "r²SCAN-D4": 113.7, "r²SCAN+rVV10": 134.1, "PBE0-D4": 108.1}], "agreement": {"margin": 2.0, "all methods": {"on_each_member's_sign": {"agree": 3, "disagree": 0}, "on_each_pair's_order": {"agree": 0, "disagree": 0, "too_close_to_tell": 3}}, "r²SCAN-D4 against rev-vdW-DF2": {"on_each_member's_sign": {"agree": 3, "disagree": 0}, "on_each_pair's_order": {"agree": 0, "disagree": 0, "too_close_to_tell": 3}, "mean_difference": -19.2, "mean_absolute_difference_as_percent_of_the_mean_size": 14.5, "mean_absolute_difference_in_changes_between_members_as_percent_of_their_mean_size": null}, "r²SCAN+rVV10 against rev-vdW-DF2": {"on_each_member's_sign": {"agree": 3, "disagree": 0}, "on_each_pair's_order": {"agree": 0, "disagree": 0, "too_close_to_tell": 3}, "mean_difference": 2.13, "mean_absolute_difference_as_percent_of_the_mean_size": 1.6, "mean_absolute_difference_in_changes_between_members_as_percent_of_their_mean_size": null}, "PBE0-D4 against rev-vdW-DF2": {"on_each_member's_sign": {"agree": 3, "disagree": 0}, "on_each_pair's_order": {"agree": 0, "disagree": 0, "too_close_to_tell": 3}, "mean_difference": -25.9, "mean_absolute_difference_as_percent_of_the_mean_size": 19.5, "mean_absolute_difference_in_changes_between_members_as_percent_of_their_mean_size": null}}}]}